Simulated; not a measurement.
{"subject": "A step of wet etching: the Si–B bond of Si(OH)₃–BH₃⁻, attacked in water by HF₂⁻, with 3 further water molecules", "context": "The cluster is a free molecule that stands for one site of boron-doped silicon, with no lattice to hold it. The etchant is met in buffered and dilute HF. Clusters and etchants are crossed systematically, so this needn't be a workable etch, and one step's rate isn't a film's etch rate.", "cluster_smiles": "O[Si:1](O)(O)[BH3-:2]", "etchant_smiles": "[F-:3].F", "numbered_atoms": "1 is the centre, 2 leaves it, and 3 or an atom like it attacks. Protons on N, O, S and halogens are free to move, so the names are of the starting forms.", "total_charge": -2, "method": {"search": "A learned potential (OrbMol-v2), with a correction for the solvent that we fitted to DFT, searched at random for the complexes, intermediates and saddles, with protons passing directly or by way of the other molecules. It kept only paths on which the named etchant breaks the named bond, though a water may bind the centre too, and which leave the cluster's other bonds whole. So an attack by another of the molecules, on another bond or on a capping group may be faster. Most of that search ran on a quicker network that we taught to copy the potential, which then refined the lowest. All structures are closed shells, so no path by way of radicals, or of the solid's own electrons and holes, was searched.", "structures_and_vibrations": "B3LYP-D4 in PySCF, in a C-PCM continuum of water with SMD's radii (but at least 2 Å for metals), then converged the lowest candidates, followed each saddle downhill to both its ends by relaxations in short steps, and gave the vibrations, by differences of its forces. Its basis is def2-SVP on H to F, and def2-TZVP on heavier atoms without the main groups' f functions, with diffuse functions on N, chalcogens and halogens. Every structure, vibration and energy here is from DFT or beyond. ", "energies": "Final energies are single points by PySCF, in the def2-TZVPD basis with density fitting, in SMD's continuum of water at 25 °C, with SMD18's radii for Br and I and at least 2 Å for each metal. Elements past Kr have def2's scalar-relativistic core potentials, and there is no other relativity, no spin–orbit coupling and no counterpoise correction. The second continuum is C-PCM, with 1.2 times the van der Waals radii (1.32 Å for H, and at least 2.4 Å for metals) and no surface tensions. The values in a vacuum are on the same structures. There most ions with two or more negative charges don't bind their last electrons, which only the basis holds in. CCSD(T) is a composite estimate of its basis limit in a vacuum, with ωB97M-V's solvation energy added: Hartree–Fock in quadruple zeta, MP2's correlation extrapolated from triple and quadruple zeta (both by PySCF), and Psi4's DLPNO-CCSD(T) less its local MP2 in triple zeta, with its normal cut-offs, but for a tight one on pairs and looser ones on triples. The bases are jun-cc-pV(n+d)Z for H, B to F and Al to Cl, cc-pwCVnZ for the d block, and aug-cc-pwCVnZ less its highest diffuse shell for the heavier p block, with core potentials from Cu on. The d block's outer cores and the heavier p block's d shells are correlated, and other cores are frozen. On 14 small reactions of ours, the local approximation was 0.014 eV (0.6% of their mean size) from canonical CCSD(T) on average, and at most 0.04 eV (3%), and bound every complex a little too weakly. ωB97M-V was repeated in def2-QZVPPD, as a check of the basis. Psi4 repeated ωB97M-V as a second code, with PCMSolver's IEF-PCM on the same spheres, in the median of five tilings. It began from PySCF's orbitals in a small basis, and took from PySCF SMD's surface tensions and any core potentials' integrals.", "charges_and_bond_orders": "Charges, Wiberg's bond orders (both in intrinsic atomic orbitals) and frontier levels are ωB97M-V's in SMD. Atoms are numbered by their lines in that point's own structure, and angles are in degrees.", "free_energies": "A free energy adds to each method's energy the zero-point and thermal terms of a rigid rotor and harmonic oscillator, with Grimme's free-rotor entropy for soft modes, at 1 mol/L. Each state is the lowest arrangement that was found for it, with no symmetry number or entropy of conformers, so values are for one bond. Changes of conformer and of hydrogen bonds, the moves of protons away from an intermediate's centre or within the reactants' and products' complexes, and a metal's uptake of water are all taken to be fast.", "barriers_and_rates": "The barrier is the largest rise in free energy along the path, from the separate reactants, their complex, or any intermediate that is reached before that rise's top. B3LYP-D4, with estimated thermal terms, judges which minima off the path are so reached. But where such a minimum seemed deep enough to raise the barrier, and its way in lay within about 30 kJ/mol of that top, ωB97M-V at 25 °C settles it for all methods. Every method's barrier is along the path that is lowest by ωB97M-V, which needn't be its own lowest. Rates are Eyring's, with no tunnelling or recrossing. The continuum is that of pure water at 25 °C at every temperature, which is a rough stand-in for a hot or concentrated bath, and its own entropy is counted in the energy. Bringing molecules together costs a gas's entropy here, so a barrier from the separate reactants probably grows too fast with temperature, by roughly 15 kJ/mol in 100 K, and these rates give no reliable activation energy."}, "known_errors": "These calculations missed their check against measurements, in every method. On 31 measured rates of molecules in water, ωB97M-V's barriers are 13 kJ/mol (17%) off on average, which is over a hundredfold in rate. It orders 49 of 53 clearly different pairs of molecules' rates rightly, but its differences are about as far off as the measured ones are large. Against 19 etch rates of Si, Ge and their compounds, each taken as one site's barrier, it's 27 kJ/mol (30%) off, and orders only 16 of 21 clear pairs rightly, so it doesn't predict selectivities. Its 22 activation energies are 30 kJ/mol (51%) too low on average. No molecule tested an oxidation, fluoride's attack on Si, or any bond of Si or Ge but Si–O, and nothing tested HfO₂, ZrO₂, a low-k film or any III–V compound but AlN. In our own tests, three new searches in place of the one, with an earlier and less thorough way of following them up, moved 102 barriers by 4 kJ/mol (6%) on average, 13 of them by over 10, and by at most 26. Converging and vibrating the structures again in a triple-zeta basis on every atom moved 21 smaller cases' barriers by 1.2 kJ/mol (1.4%) on average, and by at most 4. The forces leave out the grid's response. Adding it, on a finer grid, moved 34 structures' free energies by 0.3 kJ/mol on average (0.4% of a typical barrier), and by at most 3.", "separate_reactants": {"about": "The zero of every level is the cluster alone at 1 mol/L, and the etchant together with its waters at 1 mol/L, each in the continuum. The etchant's waters are arranged as in a further search, for forms with fewer hydrogen bonds, whose softer vibrations lower the free energy. ", "cluster": {"centre": "Si2", "centre's_charge": 1.61, "centre's_neighbours": [{"atoms": "Si2–B1", "group": "BH₃, which leaves", "length_ang": 1.974, "bond_order": 0.97, "charge": -0.82}, {"atoms": "Si2–O3", "group": "OH", "length_ang": 1.688, "bond_order": 0.71, "charge": -0.93, "hydrogen_bonds_accepted": 0, "angle_from_the_leaving_atom": 111}, {"atoms": "Si2–O4", "group": "OH", "length_ang": 1.681, "bond_order": 0.72, "charge": -0.93, "hydrogen_bonds_accepted": 0, "angle_from_the_leaving_atom": 114}, {"atoms": "Si2–O5", "group": "OH", "length_ang": 1.693, "bond_order": 0.69, "charge": -0.94, "hydrogen_bonds_accepted": 0, "angle_from_the_leaving_atom": 118}], "highest_filled_eV": -9.027, "lowest_empty_eV": 0.814}, "etchant_with_its_waters": {"molecules": "HF₂⁻ + 3 H₂O", "highest_filled_eV": -11.33, "imaginary_modes_counted_as_real_per_cm": ["52i"]}}, "mechanism": "direct: no adduct of the new group was found to lie on the path", "lowest_path_found": [{"point": "the reactants' complex", "molecules": "BSiH₆O₃⁻ + HF₂⁻ + 3 H₂O", "free_energy_at_25_C_kJ_per_mol": {"ωB97M-V": 30.4, "PBE0-D3(BJ)": 25.2, "r²SCAN-D4": 16.5, "LC-ωPBE-D3(BJ)": 37.0, "CCSD(T)": 36.8, "ωB97M-V in C-PCM": 22.1}, "energy_without_thermal_terms_by_ωB97M-V_kJ_per_mol": -50.5, "centre": "Si2", "centre's_charge": 1.6, "centre's_neighbours": [{"atoms": "Si2–B5", "group": "BH₃, which leaves", "length_ang": 1.976, "bond_order": 0.97, "charge": -0.82}, {"atoms": "Si2–O1", "group": "OH", "length_ang": 1.705, "bond_order": 0.67, "charge": -0.89, "hydrogen_bonds_accepted": 1, "angle_from_the_leaving_atom": 114}, {"atoms": "Si2–O3", "group": "OH", "length_ang": 1.666, "bond_order": 0.76, "charge": -0.94, "hydrogen_bonds_accepted": 0, "angle_from_the_leaving_atom": 115}, {"atoms": "Si2–O4", "group": "OH", "length_ang": 1.692, "bond_order": 0.68, "charge": -0.92, "hydrogen_bonds_accepted": 1, "angle_from_the_leaving_atom": 116}]}, {"point": "saddle 1", "what": "Between the two ends of its descents, H21 moves from O9 to B5.", "unstable_mode_per_cm": "407i", "that_mode_mostly_changes": ["O9–H21", "B5–H21"], "free_energy_at_25_C_kJ_per_mol": {"ωB97M-V": 116.1, "PBE0-D3(BJ)": 103.1, "r²SCAN-D4": 85.7, "LC-ωPBE-D3(BJ)": 113.8, "CCSD(T)": 123.4, "ωB97M-V in C-PCM": 117.6}, "energy_without_thermal_terms_by_ωB97M-V_kJ_per_mol": 32.7, "centre": "Si2", "centre's_charge": 1.67, "centre's_neighbours": [{"atoms": "Si2–B5", "group": "BH₃, which leaves", "length_ang": 2.005, "bond_order": 0.86, "charge": -0.69}, {"atoms": "Si2–O1", "group": "OH", "length_ang": 1.654, "bond_order": 0.75, "charge": -0.96, "hydrogen_bonds_accepted": 0, "angle_from_the_leaving_atom": 116}, {"atoms": "Si2–O3", "group": "OH", "length_ang": 1.66, "bond_order": 0.74, "charge": -0.95, "hydrogen_bonds_accepted": 0, "angle_from_the_leaving_atom": 115}, {"atoms": "Si2–O4", "group": "OH", "length_ang": 1.672, "bond_order": 0.71, "charge": -0.92, "hydrogen_bonds_accepted": 0, "angle_from_the_leaving_atom": 109}], "other_changing_bonds": [{"atoms": "B5–H21", "length_ang": 1.561, "bond_order": 0.31}, {"atoms": "O9–H21", "length_ang": 1.487, "bond_order": 0.21}]}, {"point": "intermediate 1", "what": "an intermediate with the bond whole", "molecules": "BSiH₇O₃ + 2 F⁻ + 3 H₂O", "free_energy_at_25_C_kJ_per_mol": {"ωB97M-V": 50.6, "PBE0-D3(BJ)": 45.5, "r²SCAN-D4": 29.0, "LC-ωPBE-D3(BJ)": 52.5, "CCSD(T)": 55.9, "ωB97M-V in C-PCM": 38.8}, "energy_without_thermal_terms_by_ωB97M-V_kJ_per_mol": -20.2, "centre": "Si2", "centre's_charge": 1.87, "centre's_neighbours": [{"atoms": "Si2–B5", "group": "BH₄, which leaves", "length_ang": 2.364, "bond_order": 0.25, "charge": -0.38}, {"atoms": "Si2–O1", "group": "OH", "length_ang": 1.613, "bond_order": 0.83, "charge": -0.97, "hydrogen_bonds_accepted": 0, "angle_from_the_leaving_atom": 124}, {"atoms": "Si2–O3", "group": "OH", "length_ang": 1.617, "bond_order": 0.81, "charge": -0.93, "hydrogen_bonds_accepted": 0, "angle_from_the_leaving_atom": 98}, {"atoms": "Si2–O4", "group": "OH", "length_ang": 1.608, "bond_order": 0.82, "charge": -0.94, "hydrogen_bonds_accepted": 1, "angle_from_the_leaving_atom": 99}], "imaginary_modes_counted_as_real_per_cm": ["10i"]}, {"point": "saddle 2", "what": "Between the two ends of its descents, Si2–F6 forms and Si2–B5 breaks.", "unstable_mode_per_cm": "172i", "that_mode_mostly_changes": ["Si2–F6"], "free_energy_at_25_C_kJ_per_mol": {"ωB97M-V": 82.8, "PBE0-D3(BJ)": 89.6, "r²SCAN-D4": 66.1, "LC-ωPBE-D3(BJ)": 94.5, "CCSD(T)": 90.5, "ωB97M-V in C-PCM": 73.7}, "energy_without_thermal_terms_by_ωB97M-V_kJ_per_mol": 0.4, "centre": "Si2", "centre's_charge": 1.87, "centre's_neighbours": [{"atoms": "Si2–B5", "group": "BH₃, which leaves", "length_ang": 2.554, "bond_order": 0.2, "charge": -0.3}, {"atoms": "Si2–O1", "group": "OH", "length_ang": 1.612, "bond_order": 0.81, "charge": -0.94, "hydrogen_bonds_accepted": 0, "angle_from_the_leaving_atom": 91}, {"atoms": "Si2–O3", "group": "OH", "length_ang": 1.632, "bond_order": 0.79, "charge": -0.92, "hydrogen_bonds_accepted": 0, "angle_from_the_leaving_atom": 115}, {"atoms": "Si2–O4", "group": "OH", "length_ang": 1.634, "bond_order": 0.77, "charge": -0.91, "hydrogen_bonds_accepted": 0, "angle_from_the_leaving_atom": 90}, {"atoms": "Si2–F6", "group": "F", "length_ang": 2.457, "bond_order": 0.14, "charge": -0.69, "hydrogen_bonds_accepted": 2, "angle_from_the_leaving_atom": 160}, {"atoms": "Si2–H13", "group": "H", "length_ang": 1.582, "bond_order": 0.35, "charge": -0.13, "angle_from_the_leaving_atom": 26}]}, {"point": "the products' complex", "molecules": "SiH₃O₃F + BH₄⁻ + F⁻ + 3 H₂O", "free_energy_at_25_C_kJ_per_mol": {"ωB97M-V": -87.5, "PBE0-D3(BJ)": -80.4, "r²SCAN-D4": -102.2, "LC-ωPBE-D3(BJ)": -74.2, "CCSD(T)": -85.0, "ωB97M-V in C-PCM": -95.1}, "energy_without_thermal_terms_by_ωB97M-V_kJ_per_mol": -159.5, "centre": "Si2", "centre's_charge": 1.98, "centre's_neighbours": [{"atoms": "Si2–B5", "group": "BH₄, which leaves", "length_ang": 4.508, "bond_order": 0, "charge": -0.6}, {"atoms": "Si2–O1", "group": "OH", "length_ang": 1.617, "bond_order": 0.8, "charge": -0.96, "hydrogen_bonds_accepted": 0}, {"atoms": "Si2–O3", "group": "OH", "length_ang": 1.626, "bond_order": 0.77, "charge": -0.95, "hydrogen_bonds_accepted": 0}, {"atoms": "Si2–O4", "group": "OH", "length_ang": 1.623, "bond_order": 0.78, "charge": -0.95, "hydrogen_bonds_accepted": 0}, {"atoms": "Si2–F7", "group": "F", "length_ang": 1.617, "bond_order": 0.6, "charge": -0.6, "hydrogen_bonds_accepted": 0}]}], "barrier": {"at_25_C_kJ_per_mol": {"ωB97M-V": 116.1, "PBE0-D3(BJ)": 103.1, "r²SCAN-D4": 85.7, "LC-ωPBE-D3(BJ)": 113.8, "CCSD(T)": 123.4, "ωB97M-V in C-PCM": 117.6}, "range_over_the_methods_kJ_per_mol": 37.7, "that_range_as_percent_of_ωB97M-V's_barrier": 32, "by_ωB97M-V_it_runs": "from the separate reactants to saddle 1", "its_parts_by_ωB97M-V_kJ_per_mol": {"energy_in_a_vacuum": 245.4, "the_continuum": -212.8, "zero_point_energy": 17.9, "thermal_enthalpy": -9.8, "minus_T_times_entropy": 75.3}, "the_same_rise_by_the_structures'_B3LYP-D4_kJ_per_mol": 100.3, "the_same_rise_in_repeats_kJ_per_mol": {"ωB97M-V/def2-QZVPPD": 120.3, "ωB97M-V by Psi4": 116.3}}, "rates": [{"celsius": 25, "barrier_by_ωB97M-V_kJ_per_mol": 116.1, "log10_of_the_rate_per_second_with_1_mol_per_L_of_etchant": {"ωB97M-V": -7.5, "PBE0-D3(BJ)": -5.3, "r²SCAN-D4": -2.2, "LC-ωPBE-D3(BJ)": -7.1, "CCSD(T)": -8.8, "ωB97M-V in C-PCM": -7.8}, "log10_of_the_dilute_rate_constant_from_the_separate_reactants_by_ωB97M-V_L_per_mol_s": -7.5}, {"celsius": 80, "barrier_by_ωB97M-V_kJ_per_mol": 129.2, "log10_of_the_rate_per_second_with_1_mol_per_L_of_etchant": {"ωB97M-V": -6.2, "PBE0-D3(BJ)": -4.3, "r²SCAN-D4": -1.8, "LC-ωPBE-D3(BJ)": -5.9, "CCSD(T)": -7.3, "ωB97M-V in C-PCM": -6.5}}], "net_reaction": {"about": "That bond's reaction with the neutral reagent, between separate molecules in the continuum with no explicit water, each at 1 mol/L but for water, which is pure. Against eight measured equilibria, ωB97M-V's net reactions are 28 kJ/mol (109%) too favourable for the four in which HF replaces a borate's OH, and 6 (47%) off on average for the rest. Against the NBS tables (Wagman et al., J. Phys. Chem. Ref. Data 11, Suppl. 2, 1982), ωB97M-V in SMD hydrates a lone HF 14 kJ/mol (43%) too weakly, and a water 4 kJ/mol (16%) too strongly, which by itself makes the side with HF too high.", "smiles": "F + [BH3-][Si](O)(O)O >> O[Si](O)(O)F + [BH4-]", "free_energy_at_25_C_kJ_per_mol": {"ωB97M-V": -143.2, "PBE0-D3(BJ)": -131.3, "r²SCAN-D4": -148.8, "LC-ωPBE-D3(BJ)": -135.6, "CCSD(T)": -143.8, "ωB97M-V in C-PCM": -142.3}, "energy_without_thermal_terms_by_ωB97M-V_kJ_per_mol": -135.2}, "starts_in_the_search": 8632, "doubts": ["With a charge of -2, the continuum's errors are likely to be much larger than usual."], "series": ["Si(OH)₃ bound to a dopant, in which what changes is the group that leaves", "Si(OH)₃–BH₃⁻ with each etchant"], "structures_ang": {"the separate cluster": ["B 0.591 -0.943 -1.262", "Si -0.087 0.085 0.281", "O 1.017 1.266 0.770", "O -0.433 -0.864 1.625", "O -1.554 0.910 0.102", "H 1.675 -1.460 -0.970", "H 0.741 -0.168 -2.215", "H -0.230 -1.818 -1.562", "H 0.731 1.865 1.477", "H -0.866 -0.428 2.375", "H -1.585 1.555 -0.620"], "the reactants' complex": ["O -0.585 -1.648 -0.063", "Si 0.387 -0.891 -1.242", "O 1.903 -0.904 -0.550", "O -0.075 0.734 -1.156", "B 0.289 -1.713 -3.036", "F -1.629 1.896 1.931", "F -2.502 1.429 -0.139", "O 0.827 2.473 0.815", "O -0.632 -0.587 2.485", "O 1.995 0.232 1.996", "H -1.404 -2.050 -0.389", "H 1.988 -0.521 0.356", "H -1.007 0.921 -0.905", "H 0.986 -1.067 -3.829", "H -0.893 -1.682 -3.406", "H 0.679 -2.886 -2.986", "H -2.113 1.660 0.852", "H -0.009 2.407 1.325", "H 0.636 1.906 0.032", "H -0.684 -1.000 1.591", "H -1.024 0.306 2.360", "H 1.736 1.119 1.656", "H 1.132 -0.133 2.303"], "saddle 1": ["O 2.293 -0.775 0.191", "Si 1.009 -1.007 -0.826", "O 0.616 0.418 -1.580", "O 1.739 -1.927 -2.016", "B -0.545 -2.019 -0.067", "F 1.865 0.921 2.074", "F -1.020 2.036 -0.320", "O 1.257 3.139 0.702", "O -0.619 0.420 1.687", "O -2.999 0.415 -1.036", "H 2.168 -0.117 0.937", "H -0.015 1.037 -1.127", "H 1.169 -2.223 -2.739", "H -1.460 -2.075 -0.875", "H -0.148 -3.112 0.303", "H -1.193 -1.722 1.005", "H -0.841 1.090 0.985", "H 1.551 2.355 1.228", "H 0.417 2.834 0.293", "H 0.340 0.607 1.925", "H -0.728 -0.894 1.000", "H -2.571 -0.453 -0.963", "H -2.287 1.053 -0.783"], "intermediate 1": ["O -2.181 -1.626 0.539", "Si -1.046 -0.559 0.122", "O -1.758 0.459 -0.913", "O 0.314 -1.299 -0.312", "B -0.142 1.045 1.605", "F 2.305 -0.255 -1.202", "F -1.694 -3.598 1.896", "O 2.060 2.163 -1.980", "O -0.603 2.606 -1.942", "O 0.753 -3.797 0.974", "H -1.968 -2.463 1.126", "H -0.159 -3.807 1.371", "H 1.171 -0.815 -0.690", "H 0.681 0.668 2.417", "H -0.897 1.934 1.945", "H 0.338 1.226 0.504", "H -0.947 0.030 1.622", "H 2.512 2.715 -1.325", "H 2.178 1.218 -1.656", "H 0.386 2.482 -1.937", "H -0.764 3.364 -1.359", "H 0.749 -2.956 0.472", "H -1.286 1.264 -1.275"], "saddle 2": ["O -0.962 0.697 0.172", "Si -0.708 -0.276 -1.087", "O 0.645 0.026 -1.949", "O -1.275 -1.809 -1.053", "B -2.873 0.498 -2.200", "F 0.808 -1.521 0.392", "F 1.010 1.068 3.662", "O 2.726 0.012 -0.179", "O 1.101 1.854 1.281", "O 0.240 -1.342 2.991", "H 0.531 -0.428 3.260", "H 1.091 1.555 2.255", "H -1.576 0.272 -2.291", "H -3.226 -0.133 -3.180", "H -3.312 0.078 -1.149", "H -2.883 1.710 -2.308", "H 0.443 -1.399 2.026", "H 2.112 -0.709 0.154", "H -0.163 1.145 0.610", "H 3.591 -0.398 -0.326", "H 1.846 1.374 0.871", "H -0.669 -2.330 -0.489", "H 1.504 0.059 -1.461"], "the products' complex": ["O 1.376 -0.827 0.127", "Si 1.541 0.576 -0.662", "O 2.580 1.618 0.028", "O 0.124 1.305 -0.972", "B -1.190 -2.332 -2.763", "F -0.703 -1.147 1.499", "F 2.274 0.220 -2.059", "O -2.046 -0.147 -0.504", "O -0.469 0.984 2.949", "O 1.700 2.509 2.389", "H 0.547 -0.991 0.690", "H 2.294 1.990 0.909", "H -0.724 0.780 -0.862", "H -0.406 -1.429 -3.084", "H -1.288 -3.155 -3.685", "H -0.782 -2.893 -1.736", "H -2.317 -1.846 -2.549", "H -2.077 -0.825 -1.211", "H -1.640 -0.603 0.282", "H -0.566 0.142 2.417", "H 0.905 1.952 2.606", "H 1.361 3.413 2.314", "H -0.492 0.705 3.876"]}, "run_times": ["search by a learned potential (OrbMol-v2) plus a model of solvation, 3 runs (11 to 23 atoms): 73 to 1,294 s each on 16 vCPUs (AMD EPYC).", "convergence of saddles, with the descents to their ends, by B3LYP-D4 in C-PCM water, in PySCF, 2 runs (23 atoms): 465 to 478 s each on 8 vCPUs (AMD EPYC).", "relaxation of the lowest candidates by B3LYP-D4 in C-PCM water, in PySCF, 3 runs (23 atoms): 190 to 390 s each on 8 vCPUs (AMD EPYC).", "vibrations by B3LYP-D4 in C-PCM water, in PySCF, 5 runs (23 atoms): 436 to 614 s each on 16 vCPUs (AMD EPYC).", "relaxation of the lowest candidates by B3LYP-D4 in C-PCM water, in PySCF, 5 runs (2 to 12 atoms): 12 to 105 s each on 4 vCPUs (AMD EPYC).", "vibrations by B3LYP-D4 in C-PCM water, in PySCF, 5 runs (2 to 12 atoms): 7 to 189 s each on 4 vCPUs (AMD EPYC).", "search by a learned potential (OrbMol-v2) plus a model of solvation, 3 runs (2 to 8 atoms): 11 to 142 s each on 4 vCPUs (AMD EPYC).", "def2-TZVPD single points in PySCF, in four functionals in SMD water, and in ωB97M-V also in C-PCM and a vacuum, 10 runs (2 to 23 atoms): 11 to 727 s each on 4 vCPUs (AMD EPYC, Intel Xeon).", "ωB97M-V/def2-QZVPPD single point in SMD water, in PySCF, 5 runs (23 atoms): 240 to 333 s each on 8 vCPUs (AMD EPYC, Intel Xeon).", "ωB97M-V/def2-QZVPPD single point in SMD water, in PySCF, 2 runs (11 to 12 atoms): 67 to 72 s each on 4 vCPUs (AMD EPYC)."]}